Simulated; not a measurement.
{"formula": "Sc2MnSn2", "space_group": "C2/m", "property": "relaxed structure and formation energy", "method": {"name": "r²SCAN", "program": "dft", "known_error": "On magnetic metals in our tests, it missed measured formation enthalpies by 0.08 eV per atom and volumes by 2% on average. Its competing phases and elements may have used any of our builds. Put on one zero, their energies agreed within 0.13 meV per atom in nine of ten, but about one magnetic run in fifty ended in another state."}, "notes": ["A learned potential took the relaxation's first steps, and DFT finished it. No distortion of lower symmetry was looked for, except any that an order of spins or orbitals brings, so the crystal may be unstable against one.", "The values with spin–orbit coupling rest on a further run, with no atom moved and the spins started along c. All the others leave it out.", "The hull is built from a list of measured and predicted phases of these elements, in the same method. Most of those were relaxed by a learned potential and then loosely by DFT, which in a few left the potential's cell as it was.", "In our tests the cohesive energies of 22 transition metals missed by 0.4 eV per atom on average, and a compound carries its elements' errors in proportion.", "The states at the Fermi level are averaged over about 0.1 eV.", "A label such as Sc1 counts that element's sites, in the structure's order.", "Our list of phases has no other structure of this formula, so none was compared.", "r²SCAN puts grey tin, the reference for Sn, about 0.1 eV per atom too far below white tin, the metal (against the real difference in Mehl et al., arXiv:2010.07168). So a metal's formation energy can be about 0.1 eV too high for each Sn atom, as our fit to measured intermetallics also finds, with a wide scatter. That changes its energy above the hull only where elemental Sn is a competing phase.", "r²SCAN can give a metal moments that are too large, or that the real one lacks, and can choose the wrong order."], "values": {"formation_energy_eV_per_atom": -0.503, "energy_above_hull_meV_per_atom": 60, "cohesive_energy_eV_per_atom": 4.06, "band_gap_eV": 0.0, "states_at_fermi_level_per_eV_per_atom": 0.43, "unenhanced_sommerfeld_coefficient_mJ_per_K2_per_mol_of_atoms": 1.01, "density_g_per_cm3": 5.76, "volume_Å3_per_atom": 22.03, "magnetic_order": "antiferromagnetic", "kind_of_order_is_decided_in_this_method": true, "net_moment_μB_per_formula_unit": 0.0, "formation_energy_with_spin_orbit_eV_per_atom": -0.504, "band_gap_with_spin_orbit_eV": 0.0, "states_at_fermi_level_with_spin_orbit_per_eV_per_atom": 0.43, "dimensions_of_bonding": 3, "is_polar": false, "nearest_neighbours_Å": {"Mn–Sn": 2.6, "Sc–Sn": 2.97}, "neighbours": {"Sc1": "7 Sn at 3.00 to 3.54 Å, 4 Mn (2 at 3.14, 1 at 3.20 and 1 at 3.47 Å) and 2 Sc at 3.49 and 3.58 Å", "Sc2": "6 Sn (1 at 2.97, 3 at 3.04 and 2 at 3.26 Å), 2 Mn at 3.16 Å and 2 Sc at 3.50 and 3.58 Å", "Mn": "4 Sn (2 at 2.60, 1 at 2.72 and 1 at 2.75 Å) and 6 Sc at 3.14 to 3.47 Å", "Sn1": "3 Mn (2 at 2.60 and 1 at 2.75 Å), 1 Sn at 2.88 Å and 5 Sc (1 at 2.97, 2 at 3.11 and 2 at 3.19 Å)", "Sn2": "1 Mn at 2.72 Å, 1 Sn at 2.89 Å and 7 Sc (2 at 3.00, 3 at 3.04 and 2 at 3.26 Å)"}, "shortest_distances_of_other_pairs_Å": {"Mn–Mn": 3.68}, "lowest_mixture_of_other_formulas": [{"formula": "ScMnSn", "space_group": "Pnma", "share_of_atoms": 0.6, "formation_energy_eV_per_atom": -0.474, "structure_is_by_analogy": true}, {"formula": "ScSn", "space_group": "I4_1/amd", "share_of_atoms": 0.4, "formation_energy_eV_per_atom": -0.695, "structure_is_by_analogy": true}], "energy_above_that_mixture_meV_per_atom": 60}, "structure": {"cell": {"a": 10.898, "b": 4.382, "c": 10.277, "beta": 116.11}, "sites": [["Sc", "4i", 0.0016, 0, 0.1707], ["Sc", "4i", 0.1766, 0, 0.6085], ["Mn", "4i", 0.2896, 0, 0.1571], ["Sn", "4i", 0.3532, 0, 0.9259], ["Sn", "4i", 0.4581, 0, 0.6152]], "relaxed_in": "r²SCAN", "before_relaxation": {"source": "a guess, made by putting other elements into a known structure and scaling its cell", "space_group": "C2/m", "cell": {"a": 10.589, "b": 4.279, "c": 10.462, "beta": 116.52}, "sites": [["Sc", "4i", 0.0023, 0, 0.1703], ["Sc", "4i", 0.1828, 0, 0.6171], ["Mn", "4i", 0.2881, 0, 0.1638], ["Sn", "4i", 0.3469, 0, 0.9381], ["Sn", "4i", 0.4658, 0, 0.6182]]}}, "notes_on_the_results": {"notes": ["The formation energy is relative to hcp Sc (ferromagnetic in r²SCAN, unlike the real metal; the moments lower that metal by about 40 meV per Sc atom), antiferromagnetic δ-Mn (lower in r²SCAN than its usual form) and grey Sn."]}, "run_times": {"relaxation_and_ground_state": ["The learned potential PET-OMat, first guess at the structure, which DFT may not use (10 atoms): 9 s on 4 vCPUs (AMD EPYC).", "r²SCAN single point (10 atoms, 48 k-points, spin-polarised): 18 s on 4 vCPUs (AMD EPYC).", "r²SCAN single point, 17 runs (spin-polarised): from 10 s (10 atoms, 192 k-points, light settings) to 36 s (10 atoms, 480 k-points) on 16 vCPUs (AMD EPYC), summing to 6.0 min.", "r²SCAN relaxation, 2 runs (10 atoms, 200 k-points, spin-polarised): 28 s (7 steps) and 33 s (5 steps) on 16 vCPUs (AMD EPYC).", "r²SCAN single point with band energies (10 atoms, 480 k-points, bands at 283 k-points, spin-polarised): 60 s on 16 vCPUs (AMD EPYC).", "r²SCAN single point with density of states (10 atoms, 100 k-points, 800-point k-mesh for the density of states, spin-polarised): 27 s on 16 vCPUs (AMD EPYC).", "r²SCAN+SOC single point with density of states (10 atoms, 100 k-points, 800-point k-mesh for the density of states): 2.3 min on 16 vCPUs (AMD EPYC).", "Together these used 2.9 vCPU-hours."]}}